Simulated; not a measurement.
{"formula": "Na4Ca2SnP4", "space_group": "Cc", "property": "effective masses", "method": {"name": "r²SCAN+rVV10 without spin–orbit coupling or phonons, as the bare bands' conductivity masses, averaged over each edge's carriers at 300 K", "program": "The DFT code and BoltzTraP2 26.3.1", "known_error": "In our tests against HSE06 with spin–orbit coupling, r²SCAN's mean masses were 8% off for the electrons of 12 semiconductors and 13% off for the holes of nine, which were mostly too light."}, "notes": ["A carrier's mass is the harmonic mean over directions.", "The distance to the next band is the least at one k-point, among the states within 0.1 eV of the edge.", "The remaining notes are on the crystal's structure and ground state.", "The gap in r²SCAN+rVV10 is typically 20 to 30% too narrow, by our tests."], "structure": {"cell": {"a": 9.33, "b": 16.184, "c": 7.074, "beta": 92.34}, "sites": [["Na", "4a", 0, 0.0726, 0], ["Na", "4a", 0.0786, 0.4241, 0.5525], ["Na", "4a", 0.0862, 0.231, 0.6968], ["Na", "4a", 0.2945, 0.3556, 0.0249], ["Ca", "4a", 0.2838, 0.0265, 0.6963], ["Ca", "4a", 0.4967, 0.236, 0.7055], ["Sn", "4a", 0.296, 0.1671, 0.3157], ["P", "4a", 0.0058, 0.4107, 0.955], ["P", "4a", 0.0725, 0.0916, 0.4075], ["P", "4a", 0.2843, 0.3114, 0.4295], ["P", "4a", 0.294, 0.1617, 0.96]], "relaxed_in": "r²SCAN+rVV10", "starting_structure": "a calculated one from the Materials Project"}, "values": {"electron_mass_mₑ": 0.33, "electron_masses_by_direction_mₑ": {"at 2° from the normal to the bc plane": 0.29, "along b": 0.3, "at 2° from c": 0.46}, "electron_density_of_states_mass_mₑ": 0.32, "effective_density_of_conduction_states_at_300_K_per_cm3": 4.5e+18, "conduction_bottom_at": "Γ", "distance_to_the_next_conduction_band_eV": 0.91, "hole_mass_mₑ": 0.59, "hole_masses_by_direction_mₑ": {"at 7° from the normal to the ab plane": 0.27, "along b": 1.4, "at 7° from a": 1.6}, "hole_density_of_states_mass_mₑ": 0.76, "effective_density_of_valence_states_at_300_K_per_cm3": 1.7e+19, "valence_top_at": "Γ", "distance_to_the_next_valence_band_eV": 0.18}, "ground_state": {"method": "r²SCAN+rVV10", "program": "dft", "energy_above_hull_meV_per_atom": 0, "magnetic_order": "none"}, "run_times": {"this_property": ["r²SCAN+rVV10 single point with band energies, 6 runs (22 atoms, 24 k-points): from 25 s (bands at 39 k-points) to 2.1 min (bands at 320 k-points) on 16 vCPUs (Intel Xeon), summing to 7.0 min.", "BoltzTraP2, band interpolation and Boltzmann transport (22 atoms, 5 bands, 621 irreducible k-points): 18 s on 4 vCPUs (AMD EPYC).", "Together these used 1.9 vCPU-hours."]}}